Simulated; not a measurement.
{"formula": "Lu2CCl2", "space_group": "R-3m", "property": "Seebeck coefficient against doping and temperature", "of": {"carriers": "holes"}, "method": {"name": "Boltzmann equation at a constant relaxation time, on r²SCAN's bands with spin–orbit coupling and without rVV10", "program": "The DFT code and BoltzTraP2 26.3.1", "known_error": "In our only tests with gaps over 1 eV in r²SCAN, on three oxides and TiCoSb, whose gaps reach 2.2 eV, it fell short of all 14 measured coefficients, typically by a third. Our checks add no k-points between the lines that a note describes, so a value can occasionally be off by several times what they show, above all where many bands cross near an edge, as in a supercell."}, "notes": ["Each mass is that of one parabolic band with as many holes and the same conductivity or Seebeck coefficient. Those are of the holes alone, and count the undoped crystal's own among them.", "While one sign of carrier conducts, the coefficient depends on how the relaxation time changes with energy, and not on its length. The second set of values has scattering in proportion to the density of states, which in doped crystals missed measurements by more, nearly always falling short, and sometimes had the wrong sign.", "Doping only moves the Fermi level in the static crystal's bands, which is crude at 10²¹ per cm³. Phonon drag and polarons are left out, and whether the crystal can be so doped or so heated isn't calculated.", "The remaining notes are on the crystal's structure and ground state.", "The gap in r²SCAN+rVV10 is typically 20 to 30% too narrow, by our tests."], "caution": "Some of these results are doubtful; see the notes after them.", "values": {"net_doping_per_cm3": [1e+18, 1e+19, 1e+20, 1e+21], "seebeck_coefficient_microvolt_per_K": {"300 K": [700, 502, 309, 152], "600 K": [816, 618, 421, 231], "900 K": [226, 638, 452, 254]}, "seebeck_coefficient_with_scattering_by_density_of_states_microvolt_per_K": {"300 K": [624, 427, 240, 91], "600 K": [756, 559, 364, 194], "900 K": [-370, 574, 429, 242]}, "seebeck_coefficient_by_axis_microvolt_per_K": {"a": {"300 K": [702, 504, 311, 153], "600 K": [817, 619, 422, 231], "900 K": [225, 639, 453, 254]}, "c": {"300 K": [603, 405, 211, 60], "600 K": [700, 502, 306, 128], "900 K": [527, 562, 369, 184]}}, "conductivity_over_relaxation_time_1e18_per_ohm_m_s": {"300 K": [0.011, 0.11, 1.1, 11], "600 K": [0.012, 0.12, 1.2, 12], "900 K": [0.022, 0.12, 1.2, 12]}, "conductivity_over_relaxation_time_by_axis_1e18_per_ohm_m_s": {"a": {"300 K": [0.016, 0.16, 1.6, 16], "600 K": [0.018, 0.18, 1.8, 18], "900 K": [0.033, 0.18, 1.8, 18]}, "c": {"300 K": [0.00061, 0.006, 0.053, 0.24], "600 K": [0.00027, 0.0027, 0.026, 0.18], "900 K": [0.00023, 0.0017, 0.017, 0.14]}}, "undoped_seebeck_coefficient_microvolt_per_K": {"600 K": -683, "900 K": -449}, "undoped_seebeck_coefficient_with_scattering_by_density_of_states_microvolt_per_K": {"600 K": -976, "900 K": -681}, "undoped_seebeck_coefficient_by_axis_microvolt_per_K": {"a": {"600 K": -685, "900 K": -450}, "c": {"600 K": 23, "900 K": -35}}, "undoped_conductivity_over_relaxation_time_1e18_per_ohm_m_s": {"600 K": 0.00036, "900 K": 0.027}, "undoped_conductivity_over_relaxation_time_by_axis_1e18_per_ohm_m_s": {"a": {"600 K": 0.00053, "900 K": 0.04}, "c": {"600 K": 3.1e-06, "900 K": 0.00017}}, "undoped_carriers_of_each_sign_per_cm3": {"600 K": 5500000000000000.0, "900 K": 4.2e+17}, "fermi_level_below_the_valence_band_top_eV": {"300 K": [-0.14, -0.08, -0.01, 0.08], "600 K": [-0.34, -0.22, -0.1, 0.04], "900 K": [-0.55, -0.38, -0.2, -0.01]}, "conductivity_mass_in_electron_masses": {"300 K": [2.6, 2.6, 2.7, 2.6], "600 K": [2.4, 2.4, 2.4, 2.3], "900 K": [2.3, 2.3, 2.3, 2.3]}, "seebeck_mass_in_electron_masses": {"300 K": [5.0, 5.0, 5.1, 6.2], "600 K": [6.1, 6.1, 6.1, 6.2], "900 K": [5.2, 5.2, 5.2, 5.0]}, "highest_power_factor_over_relaxation_time_1e10_W_per_m_K2_s": {"300 K": 25, "600 K": 65, "900 K": 80}, "doping_at_that_power_factor_per_cm3": {"300 K": 1e+21, "600 K": 1e+21, "900 K": 1e+21}, "seebeck_coefficient_at_that_power_factor_microvolt_per_K": {"300 K": 152, "600 K": 231, "900 K": 254}, "gap_of_these_bands_eV": 1.17}, "structure": {"cell": {"a": 3.577, "c": 27.098}, "sites": [["Lu", "6c", 0, 0, 0.3809], ["C", "3a", 0, 0, 0], ["Cl", "6c", 0, 0, 0.2223]], "relaxed_in": "r²SCAN+rVV10", "starting_structure": "a calculated one from the Materials Project"}, "ground_state": {"method": "r²SCAN+rVV10", "program": "dft", "energy_above_hull_meV_per_atom": 0, "magnetic_order": "none"}, "notes_on_the_results": {"notes": ["The undoped crystal's own electrons and holes change the coefficient by 10 μV/K or more up to 10¹⁹ per cm³ at 900 K, and the second set's often at heavier doping and lower temperature too. Those values hang on the gap, and on giving electrons and holes the same relaxation time. r²SCAN usually makes a gap too narrow. HSE06 gives these bands a gap of 1.68 eV.", "The bands have a gap of 1.17 eV, against a gap of 1.19 eV without spin–orbit coupling.", "Within 0.3 eV of their top, the valence bands have maxima at Γ (one valley), at Γ (one valley, 0.02 eV lower) and at the zone-boundary point k = (0.5, 0, 0.5) (3 valleys, 0.14 eV lower). Here k is in the reciprocal axes of the conventional cell. Valleys with a barrier of under 15 meV between them count as one. Where two bands cross, the interpolation can make the crossing look like a valley.", "The sums count the calculated bands' states within 1.2 eV of the band edges, with BoltzTraP2's limit on the Fermi function's argument (fd._FD_XMAX) set to 60. For the second set, our script finds the mean squared velocity at each energy in bins of 0.005 meV, on up to eight randomly shifted k-meshes.", "BoltzTraP2 interpolated the bands from 582 k-points that symmetry leaves distinct, and misses further points near the edges by about 1 meV. The crystal's lattice planes lie up to 9.0 Å apart, so each k-point near a band edge was put on a line of 12 across the zone, at right angles to those planes. As a check, the sums were repeated with lines of half as many, and with a Fourier series that is smoother from one line to the next, each time with other random shifts. That changes the given tables of Seebeck coefficients and conductivities by 2% or less, with a coefficient's size taken as at least 86 μV/K and at most 500.", "The undoped values hang on the gap, and the coefficient above all on the assumption that electrons and holes have the same relaxation time. At 600 K they hold only for a perfect crystal, since a real one's defects can outnumber so few carriers. At 300 K so few carriers cross the gap that they aren't given.", "The values without an axis are for grains of all orientations side by side. It can conduct under 5% as well along c as it does at best, so the coefficient there is of little use, and a few carriers of the other sign can set it.", "The highest power factor is sought among the dopings of 10¹⁷ to 10²¹ per cm³ that give the coefficient the carriers' own sign, and leave the Fermi level within 0.5 eV of the gap. At 300, 600 and 900 K it is still rising at one of those limits."]}, "run_times": {"this_property": ["r²SCAN single point, 2 runs (5 atoms): 5 s (100 k-points) and 9 s (432 k-points) on 4 vCPUs (AMD EPYC).", "r²SCAN single point with band energies, 3 runs (5 atoms, 100 k-points): from 6 s (bands at 20 k-points) to 8 s (bands at 89 k-points) on 4 vCPUs (AMD EPYC), summing to 20 s.", "r²SCAN+SOC single point with band energies (5 atoms, 100 k-points, bands at 49 k-points): 13 s on 4 vCPUs (AMD EPYC).", "r²SCAN+SOC single point with band energies, 2 runs (5 atoms, 100 k-points): 12 s (bands at 175 k-points) and 13 s (bands at 168 k-points) on 16 vCPUs (AMD EPYC).", "r²SCAN+SOC single point with band energies (5 atoms, 100 k-points, bands at 236 k-points): 72 s on 4 vCPUs (Intel Xeon).", "BoltzTraP2, band interpolation and Boltzmann transport, 3 runs (5 atoms, 4 bands): from 10 s (582 irreducible k-points) to 15 s (395 irreducible k-points) on 4 vCPUs (AMD EPYC), summing to 35 s.", "BoltzTraP2, band interpolation and search for valleys (5 atoms, 4 bands, 352 irreducible k-points): 6 s on 4 vCPUs (AMD EPYC).", "Together these used 17 vCPU-minutes."]}}